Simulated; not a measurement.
{"formula": "Zr2(PO4)2(SeO4)", "space_group": "Cc", "property": "band gap under pressure", "method": {"name": "r²SCAN, from cells of slightly less and more volume with the shape and atoms relaxed, at 0 K", "program": "dft", "known_error": "In our tests of r²SCAN on nine mostly stiff crystals without moments, the gap's dE/d ln V was on average 1.0 eV from the measured one and its dE/dP 7 meV per GPa, though a soft crystal's error per GPa can be many times that."}, "notes": ["The remaining notes are on the crystal's structure and ground state.", "The gap in r²SCAN is typically 20 to 30% too narrow, by our tests."], "caution": "Some of these results are doubtful; see the notes after them.", "values": {"gap_slope_with_pressure_meV_per_GPa": null, "gap_slope_with_log_volume_eV": null, "least_direct_gap_slope_with_log_volume_eV": null, "hydrostatic_bulk_modulus_GPa": null}, "structure": {"cell": {"a": 15.538, "b": 9.019, "c": 9.275, "beta": 124.07}, "sites": [["Zr", "4a", 0, 0.2306, 0], ["Zr", "4a", 0.2155, 0.2543, 0.6441], ["P", "4a", 0.1124, 0.0274, 0.8272], ["P", "4a", 0.2472, 0.3933, 0.3257], ["Se", "4a", 0.4588, 0.0964, 0.8075], ["O", "4a", 0.0332, 0.068, 0.1702], ["O", "4a", 0.0485, 0.1234, 0.8715], ["O", "4a", 0.0617, 0.3231, 0.4692], ["O", "4a", 0.1473, 0.3209, 0.1747], ["O", "4a", 0.1702, 0.1279, 0.7764], ["O", "4a", 0.1859, 0.072, 0.4809], ["O", "4a", 0.2422, 0.4389, 0.7904], ["O", "4a", 0.2549, 0.368, 0.4967], ["O", "4a", 0.3447, 0.3296, 0.3446], ["O", "4a", 0.3646, 0.1668, 0.8156], ["O", "4a", 0.463, 0.0821, 0.3317], ["O", "4a", 0.4433, 0.127, 0.6218]], "relaxed_in": "r²SCAN", "starting_structure": "a guess, made by putting other elements into another crystal's structure, and relaxing or resizing it with learned potentials"}, "ground_state": {"method": "r²SCAN", "program": "dft", "energy_above_hull_meV_per_atom": 0, "band_gap_eV": 4.16, "magnetic_order": "none"}, "notes_on_the_results": {"notes": ["Under pressure the structure rearranges, with atoms moving by up to 0.17 Å, so the numbers that follow may be far off, and don't count as results. With 2% less and more volume (steps of 0.02 in ln V), and the shape and atoms relaxed, the pressure changes by +0.82 and −0.98 GPa, which is a bulk modulus of 45.1 GPa. Each 1% of volume changes a by 0.10%, b by −0.02% and c by 0.50%, and the angles too. The r²SCAN gap changes by +6 meV when squeezed and by −12 meV when stretched, so dE/d ln V is −0.44 eV and dE/dP is 9.8 meV per GPa. The gap stays direct, so the least direct gap has nearly the same slope.", "Its elastic constants didn't settle whether the structure is mechanically stable, and these results are for it with its symmetry kept."]}, "run_times": {"this_property": ["r²SCAN relaxation in a fixed cell, 7 runs (34 atoms, 72 k-points): from 47 s (2 steps) to 95 s (6 steps) on 16 vCPUs (AMD EPYC), summing to 8.7 min.", "r²SCAN single point with band energies, 3 runs (34 atoms, 16 k-points): from 18 s (bands at 26 k-points) to 25 s (bands at 34 k-points) on 16 vCPUs (AMD EPYC), summing to 66 s.", "Together these used 2.6 vCPU-hours."]}}